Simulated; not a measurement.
{"formula": "BaPtGa3", "space_group": "I4mm", "property": "surface energy and work function", "of": {"face": "(1 0 1)", "terminations": ["half a plane of Ba, with Ga at 1.05 Å and Pt at 1.52 Å beneath it as cut", "half a plane of Ba, with Ga at 1.04 Å and Ga at 1.64 Å beneath it as cut"]}, "method": {"name": "r²SCAN on a slab", "program": "dft", "known_error": "In our r²SCAN tests, work functions were 0.2 eV too low on average and up to 0.7 (37 faces of 16 crystals), and five elements' mean surface energies within 21% of measurement; compounds' are untested."}, "notes": ["The surface stress is rough: in our test on one face of a metal, it went from 0.8 to 1.9 N/m with the mesh and the thickness.", "The cut leaves half of one plane on each side, and a face that ends in a whole plane can have very different values.", "The cut breaks 22.9 Ba–Ga (3.39 to 3.51 Å), 11.4 Ga–Ga (2.74 to 3.20 Å), 7.6 Ba–Pt (3.51 Å) and 3.8 Pt–Ga (2.57 Å) bonds per nm², for the two new faces together.", "The slab's two sides differ, so its energy and stress are their means, and any pair of numbers is in the order of the terminations.", "The slab is bare and stoichiometric. A learned potential (PET-OMat) chose its cut and starting positions, from which r²SCAN relaxed it, with its middle held. A reconstruction may have been missed, and no other thickness was tried.", "The values leave out spin–orbit coupling."], "caution": "Some of these results are doubtful; see the notes after them.", "structure": {"cell": {"a": 4.522, "c": 10.679}, "sites": [["Ba", "2a", 0, 0, 0], ["Pt", "2a", 0, 0, 0.365], ["Ga", "2a", 0, 0, 0.606], ["Ga", "4b", 0, 0.5, 0.2512]], "relaxed_in": "r²SCAN", "starting_structure": "a calculated one from the Alexandria database", "slab": {"atoms": 40, "thickness_A": 16.7, "surface_cell": {"a": 6.22, "b": 8.92, "gamma": 109.2}}}, "values": {"mean_surface_energy_J_per_m2": 0.89, "work_function_eV": [2.44, 2.41], "mean_tensile_surface_stress_averaged_over_directions_N_per_m": 1.3, "outer_atoms_move_out_from_slab_middle_A": [{"Ba": -0.11}, {"Ba": -0.13}]}, "ground_state": {"method": "r²SCAN", "program": "dft", "energy_above_hull_meV_per_atom": 8, "magnetic_order": "none"}, "notes_on_the_results": {"notes": ["Relaxing moves Ga atoms by up to 1.4 Å, so the values are of a face that has rearranged, and may no longer end as it was cut.", "Another cut of this face gives 0.94 J/m², as the mean of its two sides."]}, "run_times": {"this_property": ["The learned potential PET-OMat, first guess at the structure, which DFT may not use (5 atoms): 9 s on 4 vCPUs (AMD EPYC).", "The learned potential PET-OMat, screening and relaxations of candidate slabs, 3 runs (at most 112 atoms): from 26 s (1 face) to 2.6 min (12 faces) on 16 vCPUs, summing to 3.8 min.", "r²SCAN relaxation in a fixed cell, 4 runs (cell with vacuum, 5 steps): from 38 s (30 atoms, 36 k-points) to 4.2 min (40 atoms, 30 k-points) on 16 vCPUs, summing to 6.5 min.", "r²SCAN single point, 6 runs: from 22 s (10 atoms, 1,053 k-points) to 5.5 min (40 atoms, 63 k-points, cell with vacuum) on 16 vCPUs, summing to 11 min.", "r²SCAN single point, 2 runs (5 atoms): 36 s (2,304 k-points) and 3.0 min (1,944 k-points) on 4 vCPUs.", "Together these used 5.8 vCPU-hours.", "These runs were for 4 cuts of its faces together."]}}